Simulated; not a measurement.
{"formula": "CsPdP4O12", "space_group": "P2_1", "property": "relaxed structure and formation energy", "method": {"name": "r²SCAN", "program": "dft", "known_error": "On oxides and halides in our tests, it missed measured formation enthalpies by 0.07 eV per atom and volumes by 1% on average. Its competing phases and elements may have used any of our builds. Put on one zero, their energies agreed within 0.13 meV per atom in nine of ten, but about one magnetic run in fifty ended in another state."}, "notes": ["A learned potential took the relaxation's first steps, and DFT finished it. No distortion of lower symmetry was looked for, except any that an order of spins or orbitals brings, so the crystal may be unstable against one.", "The hull is built from a list of measured and predicted phases of these elements, in the same method. Most of those were relaxed by a learned potential and then loosely by DFT, which in a few left the potential's cell as it was.", "In our tests the cohesive energies of 22 transition metals missed by 0.4 eV per atom on average, and a compound carries its elements' errors in proportion.", "A label such as P1 counts that element's sites, in the structure's order.", "The formation energy is relative to bcc Cs, fcc Pd (ferromagnetic in r²SCAN, unlike the real metal; the moments lower that metal by about 10 meV per Pd atom), black P (measured enthalpies usually start from red P or else from white P, which lies higher) and O₂ molecules.", "Our list of phases has no other structure of this formula, so none was compared.", "r²SCAN can choose the wrong magnetic order, or give one to a crystal that really has none."], "caution": "Some of these results are doubtful; see the notes after them.", "values": {"formation_energy_eV_per_atom": -2.055, "energy_above_hull_meV_per_atom": 0, "cohesive_energy_eV_per_atom": 4.97, "band_gap_eV": 1.31, "gap_is_direct": false, "least_direct_gap_eV": 1.33, "density_g_per_cm3": 3.51, "volume_Å3_per_atom": 14.59, "magnetic_order": "ferromagnetic", "kind_of_order_is_decided_in_this_method": false, "net_moment_μB_per_formula_unit": 1.0, "dimensions_of_bonding": 3, "is_polar": true, "nearest_neighbours_Å": {"P–O": 1.46, "Pd–O": 2.0, "Cs–O": 2.96}, "neighbours": {"Cs": "13 O at 2.96 to 3.92 Å [3 more O at 4.17 to 4.29 Å]", "Pd": "6 O at 2.00 to 2.26 Å", "P1, P2, P3 and P4": "4 O at 1.46 to 1.63 Å", "O1": "1 P at 1.52 Å and 1 Pd at 2.01 Å (P–O–Pd 133°)", "O2, O6 and O7": "1 P at 1.51 to 1.52 Å, 1 Pd at 2.00 to 2.02 Å (P–O–Pd 125 to 133°) and 1 Cs at 3.25 to 3.56 Å", "O3": "1 P at 1.46 Å and 1 Cs at 2.96 Å", "O4 and O5": "1 P at 1.49 Å, 1 Pd at 2.25 to 2.26 Å (P–O–Pd 124°) and 1 Cs at 3.17 to 3.25 Å", "O8": "1 P at 1.46 Å and 2 Cs at 3.11 and 3.26 Å", "O9 and O12": "2 P at 1.59 to 1.62 Å (136 to 139° apart) and 1 Cs at 3.48 to 3.50 Å", "O10": "2 P at 1.59 and 1.61 Å (133° apart) and 1 Cs at 3.90 Å", "O11": "2 P at 1.58 and 1.63 Å (126° apart)"}, "shortest_distances_of_other_pairs_Å": {"Cs–P": 3.9}, "lowest_mixture_of_other_formulas": [{"formula": "Cs2PdP4O13", "space_group": "P-1", "share_of_atoms": 0.556, "formation_energy_eV_per_atom": -2.108, "structure_is_by_analogy": true}, {"formula": "PdP2O6", "space_group": "Pmna", "share_of_atoms": 0.25, "formation_energy_eV_per_atom": -1.869, "structure_is_from": "the Materials Project"}, {"formula": "P2O5", "space_group": "Pnma", "share_of_atoms": 0.194, "formation_energy_eV_per_atom": -2.118, "structure_is_from": "the Materials Project"}], "energy_above_that_mixture_meV_per_atom": -5}, "structure": {"cell": {"a": 5.257, "b": 13.599, "c": 7.509, "beta": 101.96}, "sites": [["Cs", "2a", 0.1003, 0.0022, 0.3334], ["Pd", "2a", 0.0036, 0.7352, 0.0134], ["P", "2a", 0.2908, 0.3205, 0.3606], ["P", "2a", 0.3705, 0.68, 0.4035], ["P", "2a", 0.4898, 0.0952, 0.9285], ["P", "2a", 0.4954, 0.8751, 0.9467], ["O", "2a", 0.1231, 0.7192, 0.284], ["O", "2a", 0.1354, 0.2363, 0.2566], ["O", "2a", 0.1636, 0.4119, 0.3954], ["O", "2a", 0.2302, 0.0973, 0.9772], ["O", "2a", 0.2397, 0.8732, 1.0016], ["O", "2a", 0.2884, 0.3187, 0.9306], ["O", "2a", 0.3015, 0.6576, 0.957], ["O", "2a", 0.352, 0.6227, 0.565], ["O", "2a", 0.3993, 0.4857, 0.0501], ["O", "2a", 0.4445, 0.275, 0.5472], ["O", "2a", 0.4691, 0.843, 0.7412], ["O", "2a", 0.4649, 0.1186, 0.7187]], "relaxed_in": "r²SCAN", "before_relaxation": {"source": "a guess, made by putting other elements into another crystal's structure, and relaxing or resizing it with learned potentials", "space_group": "P2_1", "cell": {"a": 5.275, "b": 13.687, "c": 7.522, "beta": 102.01}, "sites": [["Cs", "2a", 0.1099, 0, 0.3329], ["Pd", "2a", 0.0015, 0.7358, 0.0116], ["P", "2a", 0.2897, 0.3189, 0.3616], ["P", "2a", 0.3633, 0.681, 0.4014], ["P", "2a", 0.4947, 0.0957, 0.9288], ["P", "2a", 0.4957, 0.8751, 0.9445], ["O", "2a", 0.1218, 0.7232, 0.281], ["O", "2a", 0.1393, 0.2348, 0.2566], ["O", "2a", 0.1589, 0.4083, 0.3991], ["O", "2a", 0.2348, 0.0995, 0.9763], ["O", "2a", 0.2392, 0.8721, 0.9979], ["O", "2a", 0.2894, 0.3187, 0.9334], ["O", "2a", 0.2959, 0.6568, 0.9565], ["O", "2a", 0.3379, 0.6243, 0.5615], ["O", "2a", 0.4009, 0.4857, 0.0491], ["O", "2a", 0.447, 0.2739, 0.5475], ["O", "2a", 0.4717, 0.8444, 0.739], ["O", "2a", 0.4743, 0.1182, 0.7193]]}}, "notes_on_the_results": {"notes": ["The lowest orders that were compared lie within 1 meV per magnetic atom of each other, so in this method the crystal would order only below about 10 K, if at all, unless other pairs of spins couple more strongly.", "Through its 6 O, Pd shares corners with 6 P. Through their 4 O, P1 and P2 each share corners with 1 Pd and 2 P (P–O–P 126 to 136°). Through their 4 O, P3 and P4 each share corners with 2 Pd and 2 P (P–O–P 126 to 139°). That count leaves out Cs.", "The relaxed crystal is itself among the listed phases, one built by analogy with a form of CsMnP₄O₁₂.", "The magnetic order is undecided, since the lowest states are too close to rank with confidence.", "The band gap is indirect, from the zone-boundary point k = (0, 0, 0.5) to a point near k = (0.25, 0.08, −0.25). Both edges of the gap belong to the majority spin. The least direct gap within one spin lies at Γ. Here k is in the reciprocal axes of the conventional cell.", "Without a U, the gap in r²SCAN of a compound with moments on an open d shell can be several times too narrow."]}, "run_times": {"relaxation_and_ground_state": ["The learned potential PET-MAD, first guess at the structure, which DFT may not use (36 atoms): 21 s on 4 vCPUs (AMD EPYC).", "r²SCAN single point, 18 runs (spin-polarised): from 8 s (36 atoms, 20 k-points, light settings) to 2.9 min (72 atoms, 40 k-points) on 16 vCPUs, summing to 11 min.", "r²SCAN single point, 4 runs (36 atoms, 12 k-points, light settings): from 17 s to 59 s (spin-polarised) on 4 vCPUs (Intel Xeon), summing to 2.3 min.", "r²SCAN relaxation (36 atoms, 24 k-points, spin-polarised, 8 steps): 64 s on 16 vCPUs (Intel Xeon).", "r²SCAN single point with band energies, 2 runs (36 atoms, 80 k-points, spin-polarised): 2.0 min (bands at 43 k-points) and 2.4 min (bands at 57 k-points) on 16 vCPUs (Intel Xeon).", "Together these used 4.5 vCPU-hours."]}}